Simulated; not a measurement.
{"formula": "Ca2RhBi2", "space_group": "C2/m", "property": "electric field gradients and quadrupole couplings", "method": {"name": "r²SCAN+rVV10", "program": "dft", "known_error": "In our tests on 74 crystals, 83 quadrupole couplings of various elements lay typically 10% from the measured ones, and within 25% four times in five, though small ones can be far off."}, "notes": ["The gradients are for atoms at rest. Vzz is the tensor's principal value of largest size. A coupling is the size of eQVzz/h, for the isotope's tabulated quadrupole moment Q (Stone, IAEA, INDC(NDS)-0833, 2021, and for Bi arXiv:2503.19488). A site's number counts its element's sites in the structure's order. The gradients are calculated with harder PAW data than usual, which can change the gradients at elements other than Bi by about a tenth.", "Spin–orbit coupling is left out, which can move the gradients at and beside Bi. In our tests it moved some heavy elements' by next to nothing, and Bi's in Bi₂Se₃ by over half."], "caution": "Some of these results are doubtful; see the notes after them.", "structure": {"cell": {"a": 11.235, "b": 4.655, "c": 11.372, "beta": 116.59}, "sites": [["Ca", "4i", 0.0033, 0, 0.3368], ["Ca", "4i", 0.1813, 0, 0.1221], ["Rh", "4i", 0.2807, 0, 0.6599], ["Bi", "4i", 0.3398, 0, 0.4435], ["Bi", "4i", 0.4754, 0, 0.1273]], "relaxed_in": "r²SCAN+rVV10", "starting_structure": "a calculated one from the Alexandria database"}, "values": {"sites": {"Ca1": {"Vzz_1e21_V_per_m2": -1.67, "asymmetry": 0.73, "isotope": "43Ca", "quadrupole_coupling_size_MHz": 1.65, "highest_NQR_line_MHz": 0.333}, "Ca2": {"Vzz_1e21_V_per_m2": 0.63, "asymmetry": 0.57, "isotope": "43Ca", "quadrupole_coupling_size_MHz": 0.618, "highest_NQR_line_MHz": 0.128}, "Rh": {"Vzz_1e21_V_per_m2": 5.03, "asymmetry": 0.04}, "Bi1": {"Vzz_1e21_V_per_m2": 49.9, "asymmetry": 0.4, "Vzz_axis": "along a", "isotope": "209Bi", "quadrupole_coupling_size_MHz": 509, "highest_NQR_line_MHz": 83.8}, "Bi2": {"Vzz_1e21_V_per_m2": 66.9, "asymmetry": 0.16, "Vzz_axis": "at 70° to its shortest bond (to Rh)", "isotope": "209Bi", "quadrupole_coupling_size_MHz": 683, "highest_NQR_line_MHz": 114}}}, "ground_state": {"method": "r²SCAN+rVV10", "program": "dft", "energy_above_hull_meV_per_atom": 71, "magnetic_order": "none"}, "notes_on_the_results": {"notes": ["By Löwdin's projections, Bi1's p orbital along the axis of Vzz holds 1.03 electrons, and the two across it 1.24 each on average; Bi2's p orbital along the axis of Vzz holds 1.06 electrons, and the two across it 1.39 each on average. These counts move charge from anions to cations, so they compare only between sites with like neighbours, and to about 0.03 electron. In our tests such counts followed large changes of a gradient, but not always those of about 10%.", "At Ca1, Ca2 and Rh, a coarser mesh of k-points may change the gradient by up to a quarter, or by 0.04 × 10²¹ V/m² where it is small."]}, "run_times": {"this_property": ["r²SCAN+rVV10 single point with electric field gradients, 2 runs (10 atoms, 800 eV cutoff): 87 s (800 k-points) and 2.0 min (1,701 k-points) on 16 vCPUs (AMD EPYC).", "r²SCAN+rVV10 single point (10 atoms, 450 k-points): 20 s on 16 vCPUs (AMD EPYC).", "Together these used 61 vCPU-minutes."]}}